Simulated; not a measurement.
{"formula": "K2Mo2O3(O2)4·4H2O", "space_group": "P-1", "property": "orbital make-up of the electronic states", "method": {"name": "r²SCAN, with Löwdin's projections of the states", "program": "our DFT code", "known_error": "In our tests on 61 crystals, our DFT code and VASP agreed within 0.05 eV on a centre and 1 point on a share nine times in ten, but another choice of orbitals often changes a share by 10 to 60% of itself, and typically moves a centre by 0.1 eV, or by 0.3 for an early metal's d and 0.7 for a metal's p."}, "notes": ["Our DFT code projects the states on free atoms' orbitals, made orthogonal by Löwdin's method, and our own script averages over energy, so counts and shares are approximate.", "A shell's centre is the mean energy of the middle 80% of its filled states, over all its element's atoms, and its marks are the means around their 10% and 90% points. Its count includes its share of the bonds, so a formally empty shell has one too.", "What a shell has below the lowest energy that is counted, as in the 2s bands of N, O and F, is left out, so its count can be short.", "Energies are from the valence-band top, and states are counted down to −12 eV, or −17 for K 3p. A shell may have gaps between its marks, so its centre is a mean and needn't be a level. Weight in a distant band can pull a mark far out, and the centre too.", "The shares of the highest filled and the lowest empty state are means over any states that are degenerate with them. Those within 0.3 eV can differ, since a flatter band nearby can outweigh that state.", "The rest of the states lies in shells that aren't named, such as most elements' outer s, or in no orbital, as between the atoms. Most metals' empty p shells aren't projected on, so their neighbours' counts and shares take in part of that weight.", "The remaining notes are on the crystal's structure and ground state.", "The gap in r²SCAN is typically 20 to 30% too narrow, by our tests."], "values": {"filled_shells": {"K 3p": {"electrons_per_atom": 6.0, "centre_eV": -11.6, "lower_mark_eV": -11.7, "upper_mark_eV": -11.4}, "Mo 4d": {"electrons_per_atom": 3.3, "centre_eV": -4.66, "lower_mark_eV": -6.2, "upper_mark_eV": -2.4}, "O 2p": {"electrons_per_atom": 4.6, "centre_eV": -3.75, "lower_mark_eV": -6.8, "upper_mark_eV": -0.7}, "H 1s": {"electrons_per_atom": 0.4, "centre_eV": -7.46, "lower_mark_eV": -8.2, "upper_mark_eV": -4.5}}, "shares_within_0.3_eV_of_the_valence_band_top_percent": {"O 2p": 98, "Mo 4d": 1, "the rest": 1}, "shares_within_0.3_eV_of_the_conduction_band_bottom_percent": {"Mo 4d": 59, "O 2p": 35, "H 1s": 1, "the rest": 5}, "shares_of_the_highest_filled_state_percent": {"O 2p": 98, "Mo 4d": 1, "the rest": 1}, "shares_of_the_lowest_empty_state_percent": {"Mo 4d": 58, "O 2p": 35, "H 1s": 1, "the rest": 6}}, "structure": {"cell": {"a": 6.277, "b": 9.724, "c": 11.197, "alpha": 77.85, "beta": 80.02, "gamma": 73.05}, "sites": [["K", "2i", 0.2182, 0.1185, 0.3657], ["K", "2i", 0.2508, 0.2365, 0.0059], ["Mo", "2i", 0.1496, 0.0286, 0.7714], ["Mo", "2i", 0.1931, 0.6056, 0.2104], ["O", "2i", 0.0116, 0.4926, 0.8293], ["O", "2i", 0.0335, 0.2165, 0.8239], ["O", "2i", 0.0545, 0.1206, 0.6104], ["O", "2i", 0.0619, 0.0498, 0.1654], ["O", "2i", 0.1558, 0.5726, 0.367], ["O", "2i", 0.1617, 0.6499, 0.6064], ["O", "2i", 0.2044, 0.9743, 0.6095], ["O", "2i", 0.217, 0.4145, 0.173], ["O", "2i", 0.2383, 0.6481, 0.9832], ["O", "2i", 0.3433, 0.9779, 0.902], ["O", "2i", 0.4086, 0.8664, 0.824], ["O", "2i", 0.4153, 0.7194, 0.171], ["O", "2i", 0.4322, 0.2881, 0.4503], ["O", "2i", 0.4533, 0.1317, 0.6769], ["O", "2i", 0.4804, 0.4369, 0.8204], ["H", "2i", 0.1462, 0.5745, 0.6775], ["H", "2i", 0.1425, 0.6156, 0.5347], ["H", "2i", 0.2984, 0.7264, 0.932], ["H", "2i", 0.3045, 0.5638, 0.9427], ["H", "2i", 0.3278, 0.3839, 0.4366], ["H", "2i", 0.4189, 0.6936, 0.5753], ["H", "2i", 0.4319, 0.1953, 0.5959], ["H", "2i", 0.4961, 0.1875, 0.7273]], "relaxed_in": "r²SCAN", "starting_structure": "a calculated one from the Materials Project"}, "ground_state": {"method": "r²SCAN", "program": "our DFT code", "energy_above_hull_meV_per_atom": 109, "magnetic_order": "none"}, "notes_on_the_results": {"notes": ["The highest energy at which K 3p holds most of the states is −11.41 eV, and the next band begins 3.20 eV above that."]}, "run_times": {"this_property": ["Our DFT code, r²SCAN single point with density of states (54 atoms, 45 k-points, 300-point k-mesh for the density of states): 2.6 min on 16 vCPUs (AMD EPYC)."]}}